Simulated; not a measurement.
{"formula": "BaZnGe", "space_group": "P6_3/mmc", "property": "plasma frequency and Fermi velocity", "method": {"name": "r²SCAN", "program": "The DFT code and BoltzTraP2 26.3.1", "known_error": "In our tests on 28 metals, its plasma frequencies missed the measured ones by 13% in the median and were mostly too high, most of all in the magnets Fe and FeSn, at 1.7 and 2.6 times the measured."}, "notes": ["BoltzTraP2 interpolated the bands from 108 irreducible k-points. The sums over the Fermi surface are at 300 K, without spin–orbit coupling. The plasma frequency is Drude's, unscreened. All electrons are taken to have one mean free path λ, which isn't calculated. Correlations that make electrons heavier are left out."], "values": {"plasma_frequency_eV": 1.85, "rms_fermi_velocity_1e5_m_per_s": 4.67, "resistivity_times_mean_free_path_1e-16_ohm_m2": 70.7, "lowest_plasma_frequency_eV": 1.07, "highest_plasma_frequency_eV": 2.13, "resistivity_times_mean_free_path_along_best_axis_1e-16_ohm_m2": 55.1, "resistivity_times_mean_free_path_along_worst_axis_1e-16_ohm_m2": 163}, "structure": {"cell": {"a": 4.423, "c": 9.784}, "sites": [["Ba", "2a", 0, 0, 0], ["Zn", "2c", "1/3", "2/3", 0.25], ["Ge", "2d", "1/3", "2/3", 0.75]], "relaxed_in": "r²SCAN", "starting_structure": "a measured one from the Crystallography Open Database"}, "ground_state": {"method": "r²SCAN", "program": "dft", "energy_above_hull_meV_per_atom": 0, "magnetic_order": "none"}, "notes_on_the_results": {"notes": ["The plasma frequency is 2.13 eV in the ab plane and 1.07 along c, with a root mean square of 1.85.", "The resistivity times λ is 55.1 × 10⁻¹⁶ Ω m² in the ab plane and 163 along c, with a harmonic mean of 70.7."]}, "run_times": {"this_property": ["r²SCAN single point with band energies, 2 runs (6 atoms, 324 k-points): 9 s (bands at 48 k-points) and 12 s (bands at 108 k-points) on 4 vCPUs.", "r²SCAN single point with band energies (6 atoms, 324 k-points, bands at 320 k-points): 20 s on 16 vCPUs (Intel Xeon).", "BoltzTraP2, band interpolation and Boltzmann transport, 2 runs (6 atoms, 6 bands): 3 s (48 irreducible k-points) and 3 s (108 irreducible k-points) on 4 vCPUs (AMD EPYC).", "Together these used 7.1 vCPU-minutes."]}}